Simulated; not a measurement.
{"film": "CuAl2", "face": "θ-CuAl₂(001)", "precursor": "Cu(dmap)2", "co_reactants": ["Al(CH3)3", "H2"], "abbreviations": {"Hdmap": "1-dimethylamino-2-propanol, C5H13NO", "dmap": "1-dimethylamino-2-propoxide, C5H12NO"}, "about": "A calculated cycle of thermal atomic layer deposition (ALD), in growth on one face of the film itself, so it says nothing of nucleation on another material. Its values are calculated, and use a measurement only where they say so. The precursor and the process may never have been tried, and volatility wasn't calculated. * marks an adsorbed species, (g) a gas and (s) a solid. Formulas show which atoms are joined, and no multiple bonds.", "caveat": "In rev-vdW-DF2's tests of this slab with Cl, CO and an adatom, a finer k-mesh than the energies' moved an energy of adsorption by up to 0.07 eV (5.8%), a wider cell (where the site was the same) by 0.02 eV (1.8%), and more held layers by 0.10 eV (8.0%), where the percentages are of those energies' mean size. The film is taken to be this form of the crystal, though it may grow in another, or be amorphous.", "series": ["Thermal ALD on θ-CuAl₂(001) with Al(CH3)3 and then H2, in which the metal's precursor changes", "Thermal ALD on θ-CuAl₂(001) from Cu(dmap)2, in which the co-reactant changes", "Thermal ALD from Cu(dmap)2 and Al(CH3)3 and then H2, in which the film or its face changes"], "conditions": "Cu(dmap)2 at 10 Pa for 2 s, then Al(CH3)3 at 100 Pa for 10 s, then H2 at 100 Pa for 10 s, each followed by 5 s in vacuum. Single Al(CH3)3 units are in equilibrium with larger molecules, which are taken to land as such units with no barrier.", "method": {"slab": "The slab was cut from the crystal at rev-vdW-DF2's lattice (a = 6.044, c = 4.870 Å), and is 7.1 Å thick, with its lowest 55% of atoms held and Al outermost. In rev-vdW-DF2 it had the lowest surface energy of 29 endings of 9 low-index faces that aren't polar, each in its smallest cell, at chemical potentials midway between those of the film's equilibria with its two neighbouring solids.", "dft": "Plane-wave PAW DFT in our DFT code. Each adsorbed fragment and each step was calculated alone on a slab about 11 to 14 Å wide. Learned potentials proposed poses and paths, and rev-vdW-DF2 gave the structures and the adsorbates' harmonic vibrations. r²SCAN+rVV10, optB88-vdW and RPBE are single points on those. optB88-vdW is close kin to rev-vdW-DF2, so their agreement shows little. RPBE has no dispersion, and can leave a molecule unbound on those structures, which acts as a false barrier to its landing, so its kinetics means little for bulky precursors.", "network": "The steps were listed by rule: the loss of each ligand, the scissions of small fragments, chosen transfers of H and of ligands, and the ways to volatile products. A step outside that list may be faster. A metal complex or silane that any of our cycles doses is taken only in the pose in which it lands, even where a step makes it on the face. Some have a form that is lower by 0.2 to about 2 eV, so such a step can be far too slow. A larger ligand breaks down only by the one or two routes that a rough search with the learned potential PET-MAD found easiest, and takes H in one order. That choice matters: for one Ru precursor, adding other cycles' carbon fragments cut the growth 7 to 600 times, and the precursor's own deposition thousands of times. The co-reactant by itself runs on all this cycle's steps, which depend on the precursor's ligands, so its own deposit, and whether growth counts as self-limited, can differ greatly between cycles on one face.", "rates": "Harmonic transition-state theory, on the adsorbates' own modes less a saddle's lowest, with those under 50 cm⁻¹ raised to that, and ideal gases with their full entropy. There's no tunnelling, and equivalent paths count once. Diffusion and a molecule's landing in its adsorbed state are assumed to have no barrier. An atom joins or leaves a solid, with no barrier, as a bare adatom. On a flat face a lone one usually lies well above the solid, so the last ligand may leave more easily at a real step or island. A metal atom can also do so with one of the face's O, as at a kink, and in a further run with one halogen. Either can give etching, which may or may not be real. Where DFT's layers of a compound film's own elements, or of Al or Zn, gather into islands, atoms also pass straight between those and the solids, which can speed etching as well as growth, though a step's values are a lone adatom's. Other atoms first have to leave theirs.", "simulation": "Our own mean-field rate equations, with 15 sites a nm² and nothing fitted to measurements, ran from the clean face for up to 100 cycles. Residues can go on building up for thousands, so even a growth that isn't marked as still changing may later fall, or stop. By-products never return, one with a metal, Si or B but no C or H leaves no faster than its vapour pressure in that functional allows (where it isn't also a reactant, and the calculated solids and 100 Pa of O2 can make it up; RPBE's is often many powers of ten above the others', and can give false etching), and the face keeps its structure. In a cycle, residues stay on top and block the face, and a solid that their chemical potentials favour is only noted. The precursor was also run by itself, on the steps that all its cycles on this face share, and once more with its metal's carbides, nitrides, oxides and phosphides free to grow and one atomic layer of the film within reach. Any carbon of its own can also become graphite, with no barrier, in a third such run, and in no other. In those three its own O, and its N except on a nitride, are crowded as its other fragments are. No other solid has a surface of its own, so the model can miss the growth of an oxide that ends a real window. The cycles ended sooner only where they repeated exactly, or were very slow to integrate. Any others are marked as still changing if their deposit varied by over 5% plus 0.005 atoms a nm² in the last 30, unless they swing. A swing's mean can depend on the time steps. The metal and each calculated compound of the film's two elements can grow, with no barrier to nucleation or to mixing, though a bare metal atom reaches a compound only through its pure solid, and one atomic layer of the earlier film can react in each cycle, or in the whole of a reactant's run by itself. Many windows rest on that depth. Bare foreign adatoms that are under 1e-20 a site name no solid, unless the face also holds islands of them, or bare carbon chains.", "crowding": "A fragment's binding weakens as in DFT's layers of it, or of one with the same two or more atoms other than H, and steeply beyond the densest, which a small cell can make too sharp for a large ligand. Any other, and NH3, is raised by the layer's spreading pressure times its van der Waals footprint, and if it's volatile by at most its binding. Any attraction in DFT's layers is left out, unless single atoms gather into islands. A gas with a calculated vapour pressure counts as volatile above 1e-4 Pa, a sharp switch that can itself start or stop the growth. Only this cycle's own layers lend their curves, so another cycle on this face may crowd the same fragment differently. A molecule that may lie on top of the layer takes almost no room, so one that evaporates slowly can pile up past a layer. A metal complex's saddle is raised as its reactants are, and any other by the mean of its two sides. There are no hydrogen bonds between unlike species, so NH3 and H2O are hindered too much. In 5678 of our rev-vdW-DF2 calculations of a fragment or a saddle in a layer of another, made after this rule was chosen, the mean rise was 0.52 eV, and 0.80 eV by this rule, whose mean error was 0.50 eV (77% of the rises' mean size). 40% of those layers were of O, CO, Cl or F, and 75% on pure metals. A full layer can jam, since a step's products need their whole size in it, which can give a false lack of growth. Growth can be very sensitive to those sizes: making one residue 7% smaller cut one cycle's a hundredfold, and giving fragments that differ only in H their own sizes, in place of one, moved some onsets by over 200 K, in several functionals alike. The model also assumes that H crowds only H, that bare metal atoms crowd only each other, that a co-reactant's own O, N, halogen, Si, B, Al or Zn species crowd only each other (but for O beside a halide or oxide precursor), and that all the rest crowd each other. In DFT's layers those groups do crowd each other. The assumption stands in for a real layer's defects and for reactions on top of it, so the groups' amounts can add up to more than a real face holds. One further run has a single group. Where a layer was calculated in two cells, and its lone fragment binds more strongly in the wider one than in the narrower, that gain is left out, as is any smaller repulsion."}, "checks_against_measurements": ["This model missed our pass mark against published processes (70% of each outcome right, and temperatures within 50 K, better than guessing their median and 75% in order). So did an earlier version, whose cases guided its changes. It ran at its own doses, on flat faces, and is fitted to no case, but wasn't built blind to any. Growth counted, self-limited or not, at any temperature that the paper tried, unless one foreign solid stayed favoured. The figures are rev-vdW-DF2's. Its new cases are too few for a pass. Of 6 processes that grew the metal, it grew it in 3, but all of those are just old cases with one more dose. In 6 that grew an oxide or a nitride, it grew no metal, but nothing else either. For 7 precursors, its temperatures of decomposition were a mean 219 K from the published ones (42% of the absolute temperature; +162 K with its sign), or 120 K (23%; +40 K) if their carbon can become graphite, against 85 K for guessing their median. Many of the published ones are only upper bounds, and one is disputed. On the old cases, which are no test of the changes, it grew the metal in 19 of the 24 that did (RPBE in 4, and rev-vdW-DF2 in 2 if every adsorbate crowds every other), and wrongly in 3 of the 11 that didn't. It was off by 78 K (16%; +58 K) in 18 lowest reported temperatures of growth, against 47 K for guessing, and by 267 K (50%; +255 K) in 8 of decomposition, or 126 K (24%; +37 K) with graphite, against 86 K. Temperatures outside 50 to 650 °C count as those ends, and without graphite 9 of the 15 precursors didn't decompose below 650 °C. Most of the processes that grew the metal burn the ligands of Ru, Rh or Ir, and none confirms the model's growth from a chloride, or of a silicide or an aluminide.", "Against the tabulated enthalpies of 26 whole reactions of 12 precursors (halides, carbonyls and RuO₄), for each molecule of precursor, the mean absolute error was 1.57 eV (47% of the mean size) in rev-vdW-DF2, 1.59 (47%) in r²SCAN+rVV10, 1.94 (57%) in optB88-vdW and 1.76 (52%) in RPBE. Every one was too far uphill in every method, so the methods' spread doesn't show this error. VASP repeated three of them in all but RPBE, and was a further 0.05 to 0.36 eV uphill (2% to 13% of the error). In rev-vdW-DF2, 93 differences between them of over 0.3 eV (5.1 on average) were 15% off, and 95% had the right sign. So rev-vdW-DF2 missed our pass mark (0.5 eV and 15%). For 3 that burn two precursors' ligands, the mean absolute error was 5.53 eV (8.9% of the mean size) in rev-vdW-DF2, 4.46 (7.1%) in r²SCAN+rVV10, 5.67 (9.1%) in optB88-vdW and 4.88 (7.8%) in RPBE. So rev-vdW-DF2 missed our pass mark (the same).", "Against 15 barriers of small molecules on Ru, Rh, Ir and NiAl, derived from measurements (three are those of functionals that match molecular beams, one of them RPBE), the mean absolute error was 0.41 eV (46% of the mean size) in rev-vdW-DF2, 0.50 (55%) in r²SCAN+rVV10, 0.35 (39%) in optB88-vdW and 0.16 (18%) in RPBE. On average rev-vdW-DF2 put the 7 from the gas 0.56 eV (77%) too low, the 5 splittings on the surface 0.29 eV (31%) too low and the 3 recombinations 0.28 eV (22%) too high. In rev-vdW-DF2, 29 differences between them of over 0.2 eV (0.87 on average) were 58% off, and 86% had the right sign. So rev-vdW-DF2 missed our pass mark (0.2 eV and 25%, with differences under 50% off and 85% right in sign). RPBE met it. Trends between faces are barely tested. No measured case had a halogen, a precursor or a large ligand, or was on Mo or a silicide.", "Against 9 binding energies of H, O and small molecules on Ru, Rh and Ir, derived from measurements, the mean absolute error was 0.33 eV (29% of the mean size) in rev-vdW-DF2, 0.49 (43%) in r²SCAN+rVV10, 0.33 (29%) in optB88-vdW and 0.29 (25%) in RPBE. In rev-vdW-DF2, all of them were too strong. RPBE's error is mostly that of NH₃ and two alkanes, which it binds too weakly or not at all. In rev-vdW-DF2, 7 differences between them of over 0.2 eV (0.61 on average) were 25% off, and 100% had the right sign. So rev-vdW-DF2 missed our pass mark (0.2 eV and 25%, with differences under 50% off and 85% right in sign). Trends between faces are barely tested. No measured case had a halogen, a precursor or a large ligand, or was on Mo or a compound."], "this_network": {"fragments": 93, "steps": {"with a saddle": 147, "dropped, since a fragment of theirs falls apart by itself": 1}, "layers": 20}, "how_steps_are_given": "Each functional's list is the reaction energy and the barrier (electronic, in eV), and log10 of the rate constant per second at 200, 300 and 400 °C. All are for the bare face, and count from reactants that lie apart, so crowding changes them. A rate is the constant times each reactant's coverage, and a landing's is for one site at its dose's pressure. The bonds and the prefactor are rev-vdW-DF2's, and the prefactor goes with the electronic barrier at 300 °C. The lists of fastest steps rank only scissions, chosen transfers and desorption, and not additions or most other reverse steps, which may be faster.", "cycle": {"simulation": "rev-vdW-DF2's at 300 °C", "outcome": "self-limited growth, off the film's composition, with solid Al2O3 favoured; a dose converts or removes nearly all of the main solid within reach, so the amounts may depend on that assumed depth", "its last cycle's balance for each Cu atom, to two figures, without traces but with side reactions, which an endless supply of gas can make huge": "Cu(dmap)2(g) + 2.4 Al(CH3)3(g) → 0.086 Cu9Al4(s) + 0.074 Cu3Al(s) + 2 Al(dmap)(CH3)2(g) + 3.2 CH3(g)", "route": "One closed route along that cycle's net flows, for one unit of Cu9Al4. Others run beside it, so its net reaction needn't be the balance. On balance this route takes up no H2.", "net": {"reaction": "9 Cu(dmap)2(g) + 22 Al(CH3)3(g) → Cu9Al4(s) + 18 Al(dmap)(CH3)2(g) + 30 CH3(g)", "electronic energy, and free energy at 200, 300 and 400 °C with each gas at 1 bar, in eV": {"rev-vdW-DF2": [7.93, -2.87, -4.72, -6.56], "r²SCAN+rVV10": [1.8, -9.0, -10.86, -12.69], "optB88-vdW": [7.3, -3.5, -5.36, -7.19], "RPBE": [8.76, -2.04, -3.89, -5.73]}, "agreement": "The functionals agree on the sign at 300 °C, where they differ by up to 6.97 eV, or 112% of its mean size.", "by_other_methods": {"about": "Enthalpy at 298 K, partly from measurement. The gases and the solid's free atoms are in each method, in Gaussians, with rev-vdW-DF2's vibrations. The atoms condense by their elements' measured enthalpies of sublimation (CRC Handbook, 2000), and a compound forms from its elements in rev-vdW-DF2. It has no spin–orbit coupling, whose lowering of a heavy atom would put deposition further downhill. No rate or simulation uses it. Against the tabulated enthalpies of 12 reductions of gaseous halides and oxides by H₂, the mean absolute error was 0.46 eV (20% of the mean size) in ωB97M-V, 0.55 (23%) in ωB97M(2) and 0.35 (15%) in CCSD(T). So ωB97M-V missed our pass mark (0.5 eV and 15%). On the 26 reactions by which the slabs' methods were checked, the mean absolute error was 0.72 eV (21% of the mean size) in ωB97M-V, 0.85 (25%) in ωB97M(2) and 0.32 (9.4%) in CCSD(T). On the 3 that burn ligands, the mean absolute error was 1.68 eV (2.7% of the mean size) in ωB97M-V, 1.68 (2.7%) in ωB97M(2) and 0.32 (2.1%) in CCSD(T) (on the 1 that gave a value). No scored case had Rh or Ir.", "enthalpy_at_25_°C_eV": {"ωB97M-V": 6.44, "ωB97M(2)": 6.73}}}, "doses": [{"dose": "Cu(dmap)2", "sum": "9/2 Cu9Al4(s) + 9 Cu(dmap)2(g) → 18 Al(dmap)* + 99/2 Cu*", "steps": [{"step": "Cu(dmap)2(g) → Cu(dmap)2*", "times": "9", "rev-vdW-DF2": [-4.84, 0.0, 3.7, 3.7, 3.6], "r²SCAN+rVV10": [-5.05, 0.0, 3.7, 3.7, 3.6], "optB88-vdW": [-5.02, 0.0, 3.7, 3.7, 3.6], "RPBE": [-2.65, 0.0, 3.7, 3.7, 3.6]}, {"step": "Cu(dmap)2* → Cu(dmap)* + dmap*", "times": "9", "rev-vdW-DF2": [-0.98, 0.18, 10.7, 11.0, 11.2], "r²SCAN+rVV10": [-1.18, 0.24, 10.1, 10.5, 10.8], "optB88-vdW": [-0.94, 0.15, 11.0, 11.3, 11.5], "RPBE": [-1.08, 0.06, 12.0, 12.1, 12.2], "bonds_at_the_saddle": "Cu–O 3.23 Å", "log10_prefactor": 12.6}, {"step": "Cu(dmap)* → Cu* + dmap*", "times": "9", "rev-vdW-DF2": [-0.16, 0.44, 8.3, 9.0, 9.6], "r²SCAN+rVV10": [-0.23, 0.41, 8.6, 9.3, 9.8], "optB88-vdW": [-0.22, 0.37, 9.0, 9.6, 10.1], "RPBE": [-0.05, 0.42, 8.4, 9.2, 9.7], "bonds_at_the_saddle": "Cu–N 3.15 Å", "log10_prefactor": 12.9}, {"step": "Cu9Al4(s) → 3 Cu3Al(s) + Al*", "times": "9/2", "reaction_energy_eV": {"rev-vdW-DF2": 0.55, "r²SCAN+rVV10": 0.71, "optB88-vdW": 0.48, "RPBE": 0.52}}, {"step": "Cu3Al(s) → 3 Cu(s) + Al*", "times": "27/2", "reaction_energy_eV": {"rev-vdW-DF2": 0.82, "r²SCAN+rVV10": 0.97, "optB88-vdW": 0.73, "RPBE": 0.79}}, {"step": "Al* + dmap* → Al(dmap)*", "times": "18", "note": "Its top is the highest of several saddles.", "rev-vdW-DF2": [0.23, -0.7, 1.7, 3.4], "r²SCAN+rVV10": [0.33, 1.41, -2.1, 0.5, 2.4], "optB88-vdW": [0.24, 1.3, -0.9, 1.5, 3.2], "RPBE": [0.02, 1.14, 0.8, 2.9, 4.4], "bonds_at_the_saddle": "Al–N 2.15 Å", "log10_prefactor": 12.9}, {"step": "Cu(s) → Cu*", "times": "81/2", "reaction_energy_eV": {"rev-vdW-DF2": 0.4, "r²SCAN+rVV10": 0.4, "optB88-vdW": 0.36, "RPBE": 0.32}}]}, {"dose": "Al(CH3)3", "sum": "18 Al(dmap)* + 22 Al(CH3)3(g) + 99/2 Cu* → 11/2 Cu9Al4(s) + 18 Al(dmap)(CH3)2(g) + 30 CH3(g)", "steps": [{"step": "Al(CH3)3(g) → Al(CH3)3*", "times": "22", "rev-vdW-DF2": [-0.98, 0.0, 5.0, 4.9, 4.9], "r²SCAN+rVV10": [-1.14, 0.0, 5.0, 4.9, 4.9], "optB88-vdW": [-1.03, 0.0, 5.0, 4.9, 4.9], "RPBE": [-0.21, 0.0, 2.3, 2.1, 2.0]}, {"step": "Al(CH3)3* → Al(CH3)2* + CH3*", "times": "22", "rev-vdW-DF2": [-0.06, 0.16, 9.7, 10.0, 10.2], "r²SCAN+rVV10": [-0.05, 0.1, 10.4, 10.6, 10.7], "optB88-vdW": [-0.02, 0.23, 9.0, 9.4, 9.7], "RPBE": [-0.09, 0.29, 8.4, 8.9, 9.3], "bonds_at_the_saddle": "Al–C 2.66 Å", "log10_prefactor": 11.5}, {"step": "Al(CH3)2* → Al(CH3)* + CH3*", "times": "22", "rev-vdW-DF2": [-0.16, 0.08, 12.0, 12.1, 12.2], "r²SCAN+rVV10": [-0.07, 0.15, 11.3, 11.6, 11.8], "optB88-vdW": [-0.19, 0.06, 12.2, 12.3, 12.4], "RPBE": [-0.34, 0.05, 12.3, 12.4, 12.5], "bonds_at_the_saddle": "Al–C 2.68 Å", "log10_prefactor": 12.8}, {"step": "Al(CH3)* → Al* + CH3*", "times": "22", "rev-vdW-DF2": [-0.18, 0.32, 8.5, 9.1, 9.4], "r²SCAN+rVV10": [-0.04, 0.44, 7.2, 8.0, 8.5], "optB88-vdW": [-0.23, 0.31, 8.6, 9.1, 9.5], "RPBE": [-0.16, 0.45, 7.1, 7.9, 8.5], "bonds_at_the_saddle": "Al–C 2.38 Å", "log10_prefactor": 11.9}, {"step": "Al(dmap)* + CH3* → Al(dmap)(CH3)*", "times": "18", "rev-vdW-DF2": [-0.27, 0.24, 9.0, 9.4, 9.7], "r²SCAN+rVV10": [-0.3, 0.17, 9.7, 10.0, 10.2], "optB88-vdW": [-0.32, 0.26, 8.8, 9.2, 9.6], "RPBE": [-0.21, 0.48, 6.4, 7.3, 7.9], "bonds_at_the_saddle": "Al–C 2.52 Å", "log10_prefactor": 11.5}, {"step": "Al(dmap)(CH3)* + CH3* → Al(dmap)(CH3)2*", "times": "18", "rev-vdW-DF2": [0.09, 0.42, 6.5, 7.3, 7.8], "r²SCAN+rVV10": [-0.01, 0.29, 7.8, 8.4, 8.7], "optB88-vdW": [0.1, 0.49, 5.7, 6.6, 7.3], "RPBE": [0.42, 0.88, 1.6, 3.2, 4.3], "bonds_at_the_saddle": "Al–C 2.67 Å", "log10_prefactor": 11.0}, {"step": "Al(dmap)(CH3)2* → Al(dmap)(CH3)2(g)", "times": "18", "rev-vdW-DF2": [1.66, 1.66, 1.8, 4.7, 6.7], "r²SCAN+rVV10": [1.79, 1.79, 0.4, 3.6, 5.7], "optB88-vdW": [1.77, 1.77, 0.6, 3.7, 5.9], "RPBE": [0.19, 0.19, 13.0, 13.1, 13.1], "log10_prefactor": 19.3}, {"step": "CH3* → CH3(g)", "times": "30", "rev-vdW-DF2": [2.27, 2.27, -7.6, -3.6, -0.8], "r²SCAN+rVV10": [2.11, 2.11, -5.8, -2.1, 0.4], "optB88-vdW": [2.3, 2.3, -7.8, -3.8, -1.0], "RPBE": [1.95, 1.95, -4.1, -0.8, 1.6], "log10_prefactor": 16.4}, {"step": "Cu* → Cu(s)", "times": "99/2", "reaction_energy_eV": {"rev-vdW-DF2": -0.4, "r²SCAN+rVV10": -0.4, "optB88-vdW": -0.36, "RPBE": -0.32}}, {"step": "9/4 Cu(s) + Al* → 1/4 Cu9Al4(s)", "times": "22", "reaction_energy_eV": {"rev-vdW-DF2": -0.75, "r²SCAN+rVV10": -0.91, "optB88-vdW": -0.67, "RPBE": -0.72}}]}]}, "competing_reactions": {"fastest_steps_of_each_reactant_and_ligand": {"Cu(dmap)2*": [{"step": "Cu(dmap)2* → Cu(dmap)* + dmap*", "values": "as above"}, {"step": "Cu(dmap)2* → Cu(CH3N(CH3)CH2C(CH3)O)(dmap)* + H*", "rev-vdW-DF2": [0.27, 1.51, 0.1, 2.6, 4.3], "r²SCAN+rVV10": [0.46, 1.81, -3.1, -0.1, 2.0], "optB88-vdW": [0.16, 1.43, 0.9, 3.2, 4.9], "RPBE": [0.36, 1.34, 1.8, 4.0, 5.5], "bonds_at_the_saddle": "C–H 1.97 Å", "log10_prefactor": 15.8}, {"step": "Cu(dmap)2* + H* → Cu(dmap)* + Hdmap*", "rev-vdW-DF2": [0.29, -0.3, 2.1, 3.7], "r²SCAN+rVV10": [0.24, 1.25, 0.0, 2.3, 3.9], "optB88-vdW": [0.46, 1.43, -1.9, 0.7, 2.6], "RPBE": [0.0, 1.27, -0.1, 2.2, 3.8], "bonds_at_the_saddle": "Cu–O 2.75 Å, O–H 1.23 Å", "log10_prefactor": 13.3}, {"step": "Cu(dmap)2* → Cu(dmap)2(g)", "rev-vdW-DF2": [4.84, 4.84, -31.0, -22.2, -16.0], "r²SCAN+rVV10": [5.05, 5.05, -33.2, -24.0, -17.6], "optB88-vdW": [5.02, 5.02, -32.8, -23.7, -17.3], "RPBE": [2.65, 2.65, -7.6, -2.9, 0.4], "log10_prefactor": 20.4}], "Al(CH3)3*": [{"step": "Al(CH3)3* → Al(CH3)2* + CH3*", "values": "as above"}, {"step": "Al(CH3)3* → Al(CH3)3(g)", "rev-vdW-DF2": [0.98, 0.98, 7.4, 9.1, 10.2], "r²SCAN+rVV10": [1.14, 1.14, 5.8, 7.7, 9.1], "optB88-vdW": [1.03, 1.03, 6.9, 8.7, 9.9], "RPBE": [0.21, 0.21, 13.0, 13.1, 13.1], "log10_prefactor": 17.7}], "H2*": [{"step": "H2* → H2(g)", "rev-vdW-DF2": [0.05, 0.05, 11.3, 11.2, 11.2], "r²SCAN+rVV10": [0.05, 0.05, 11.3, 11.3, 11.2], "optB88-vdW": [0.06, 0.06, 11.2, 11.1, 11.1], "RPBE": [-0.01, 0.0, 12.0, 11.8, 11.6], "log10_prefactor": 11.7}, {"step": "H2* → 2 H*", "rev-vdW-DF2": [-0.13, 0.63, 3.9, 4.9, 5.5], "r²SCAN+rVV10": [-0.1, 0.56, 4.7, 5.5, 6.0], "optB88-vdW": [-0.22, 0.68, 3.5, 4.5, 5.2], "RPBE": [-0.07, 0.73, 2.8, 4.0, 4.7], "bonds_at_the_saddle": "H–H 1.10 Å", "log10_prefactor": 10.4}], "dmap*": [{"step": "dmap* → CH3CHCH2N(CH3)CH3* + O*", "rev-vdW-DF2": [-1.3, 1.02, 3.7, 5.5, 6.7], "r²SCAN+rVV10": [-1.19, 1.15, 2.4, 4.4, 5.8], "optB88-vdW": [-1.41, 0.94, 4.5, 6.2, 7.3], "RPBE": [-1.37, 1.02, 3.8, 5.5, 6.8], "bonds_at_the_saddle": "C–O 2.05 Å", "log10_prefactor": 14.4}, {"step": "dmap* → CH3N(CH3)CH2CH(CH2)O* + H*", "rev-vdW-DF2": [0.26, 1.63, -2.4, 0.3, 2.2], "r²SCAN+rVV10": [0.37, 1.64, -2.5, 0.2, 2.1], "optB88-vdW": [0.15, 1.68, -2.9, -0.1, 1.9], "RPBE": [0.32, 1.72, -3.4, -0.5, 1.5], "bonds_at_the_saddle": "C–H 1.62 Å", "log10_prefactor": 14.6}, {"step": "dmap* → CH3N(CH3)CH2C(CH3)O* + H*", "rev-vdW-DF2": [0.34, 1.79, -4.1, -1.1, 1.0], "r²SCAN+rVV10": [0.48, 1.96, -5.9, -2.6, -0.2], "optB88-vdW": [0.25, 1.78, -4.0, -1.0, 1.1], "RPBE": [0.44, 1.78, -4.0, -1.0, 1.1], "bonds_at_the_saddle": "C–H 2.15 Å", "log10_prefactor": 14.6}], "CH3*": [{"step": "CH3* → CH2* + H*", "rev-vdW-DF2": [-0.02, 1.47, -2.2, 0.3, 2.0], "r²SCAN+rVV10": [-0.15, 1.42, -1.6, 0.7, 2.4], "optB88-vdW": [-0.06, 1.52, -2.7, -0.1, 1.7], "RPBE": [0.11, 1.64, -4.0, -1.2, 0.8], "bonds_at_the_saddle": "C–H 1.74 Å", "log10_prefactor": 13.2}, {"step": "CH3* → CH3(g)", "values": "as above"}]}, "the_precursor_alone": {"about": "One dose and purge of the precursor on the clean face at 400 °C, in rev-vdW-DF2's simulation.", "gases_given_off_less_taken_up_per_nm2": {"Cu(dmap)2(g)": -9.0, "CH3CHCH2(g)": 9.0, "CH3NCH2(g)": 8.7, "H2(g)": 6.9, "CH3CHCHN(CH3)CH3(g)": 4.6, "Hdmap(g)": 1.0, "CH3N(CH3)CH2CHCH2(g)": 0.54}, "left_on_each_nm2": {"O*": 14, "Al(dmap)*": 2.5, "Al*": 0.58, "Cu*": 0.22, "N*": 0.07}, "one_of_its_routes": "11/7 CuAl2(s) + Cu(dmap)2(g) → 2/7 Cu9Al4(s) + 2 Al(dmap)*", "steps": [{"step": "Cu(dmap)2(g) → Cu(dmap)2*", "values": "as above"}, {"step": "Cu(dmap)2* → Cu(dmap)* + dmap*", "values": "as above"}, {"step": "Cu(dmap)* → Cu* + dmap*", "values": "as above"}, {"step": "Cu* → Cu(s)", "values": "as above"}, {"step": "9/14 CuAl2(s) → 1/14 Cu9Al4(s) + Al*", "times": "1.062", "reaction_energy_eV": {"rev-vdW-DF2": 0.19, "r²SCAN+rVV10": 0.25, "optB88-vdW": 0.14, "RPBE": 0.15}}, {"step": "Al* + dmap* → Al(dmap)*", "times": "2", "values": "as above"}, {"step": "9/4 Cu(s) + Al* → 1/4 Cu9Al4(s)", "times": "4/9", "values": "as above"}, {"step": "2 CuAl2(s) → Cu2Al3(s) + Al*", "times": "4/9", "reaction_energy_eV": {"rev-vdW-DF2": 0.22, "r²SCAN+rVV10": 0.17, "optB88-vdW": 0.11, "RPBE": 0.2}}, {"step": "9/19 Cu2Al3(s) → 2/19 Cu9Al4(s) + Al*", "times": "0.9383", "reaction_energy_eV": {"rev-vdW-DF2": 0.17, "r²SCAN+rVV10": 0.29, "optB88-vdW": 0.15, "RPBE": 0.12}}]}, "by_thermodynamics": {"about": "Each reactant's most favourable overall reaction by itself or with the film, whatever its rate, among the calculated solids and this network's gases, by rev-vdW-DF2's free energy at 300 °C.", "Cu(dmap)2": {"reaction": "53/3 CuAl2(s) + Cu(dmap)2(g) → 2/3 Al2O3(s) + 10/3 Al4C3(s) + 56/3 CuAl(s) + 2 AlN(s) + 12 H2(g)", "electronic energy, and free energy at 200, 300 and 400 °C with each gas at 1 bar, in eV": {"rev-vdW-DF2": [-14.65, -22.4, -23.42, -24.47], "r²SCAN+rVV10": [-16.7, -24.45, -25.47, -26.52], "optB88-vdW": [-17.44, -25.18, -26.21, -27.25], "RPBE": [-9.52, -17.27, -18.29, -19.34]}, "agreement": "The functionals agree on the sign at 300 °C, where they differ by up to 7.92 eV, or 34% of its mean size."}, "Al(CH3)3": {"reaction": "3 CuAl2(s) + Al(CH3)3(g) → Al4C3(s) + 3 CuAl(s) + 9/2 H2(g)", "electronic energy, and free energy at 200, 300 and 400 °C with each gas at 1 bar, in eV": {"rev-vdW-DF2": [-0.13, -2.18, -2.44, -2.7], "r²SCAN+rVV10": [-0.29, -2.34, -2.6, -2.87], "optB88-vdW": [-0.52, -2.57, -2.83, -3.1], "RPBE": [1.31, -0.74, -1.0, -1.27]}, "agreement": "The functionals agree on the sign at 300 °C, where they differ by up to 1.83 eV, or 83% of its mean size."}, "H2": "none"}, "decomposition_in_the_gas": {"method": "Single points in Gaussian bases in our DFT code, on PBE0-D3(BJ) structures, for the single steps that a search with the learned potential OrbMol-v2 found likeliest. Saddles have transition-state theory's rates, and bonds that break without one a ceiling, from rejoining at every collision. The rates are for 10 Pa of the vapour in 100 Pa of N2, and are forward ones alone, so less is lost where the products rejoin. Surfaces, chains and routes of several steps aren't counted, and can be far faster. Against 5 measured rates of silanes' and aluminium alkyls' eliminations at high pressure, the rates were off by a mean factor of 18.1 in ωB97M-V, 19.8 in PBE0-D3(BJ) and 86.0 in r²SCAN-D4. As free-energy barriers, in ωB97M-V, 8 differences between them of over 0.2 eV (0.68 on average) were 29% off, and 100% had the right sign. So ωB97M-V missed our pass mark (tenfold, with differences under 50% off and 85% right in sign). No transition metal's rate was checked, nor the slowing at low pressure. These rates aren't in the simulation.", "Cu(dmap)2": {"fastest_at_400_°C": "Cu(dmap)2 → CuH(dmap) + CH3N(CH3)CH2C(CH3)O", "log10 of the calculated channels' forward rate per second at 200, 300 and 400 °C": {"ωB97M-V": [-3.4, -0.4, 1.7], "PBE0-D3(BJ)": [-2.5, 0.4, 2.4], "r²SCAN-D4": [-1.3, 1.3, 3.2], "ωB97M(2)": [-3.2, -0.2, 1.9]}}, "Al(CH3)3": {"fastest_at_400_°C": "Al(CH3)3 → Al(CH3)2 + CH3", "log10 of a ceiling on the calculated channels' forward rate per second at 200, 300 and 400 °C": {"ωB97M-V": [-21.6, -14.8, -9.9], "PBE0-D3(BJ)": [-18.9, -12.6, -8.1], "r²SCAN-D4": [-17.6, -11.4, -7.1], "ωB97M(2)": [-21.1, -14.3, -9.6], "CCSD(T)": [-20.3, -13.7, -9.0]}}, "H2": {"fastest_at_400_°C": "H2 → 2 H", "log10 of a ceiling on the calculated channels' forward rate per second at 200, 300 and 400 °C": {"ωB97M-V": [-39.8, -31.6, -25.8], "PBE0-D3(BJ)": [-38.0, -30.1, -24.5], "r²SCAN-D4": [-39.4, -31.3, -25.6], "ωB97M(2)": [-39.8, -31.6, -25.8], "CCSD(T)": [-40.2, -31.9, -26.1]}}}}, "simulated_growth": {"about": "Simulated every 25 °C. Growth is the metal's atoms a nm² in the last cycle, and counts from 0.15. It's unlimited, as in chemical vapour deposition, if it's over 30 or if a dose of the precursor by itself still deposits over a quarter as much after 200 to 1,900 s of it, on the shared steps, which lack any traps or routes that this cycle's add. That deposit may then still be changing, by tenfold or more. What one reactant deposits otherwise is named at about that share, and etching is a net loss of the metal. Such rates assume an endless supply of gas. Self-limited growth needn't be saturated, since the cycle may clear the residues that stop a reactant by itself. A window is where growth is self-limited, the metal's share of the deposit is within 9 at.% of the film's, the precursor doesn't go on depositing with its residues, and no foreign solid is named. One is named only if it's favoured at the end of every dose (in unlimited growth, of the precursor's), among the elements and the incomplete set of compounds, nearly all binary, that were calculated. The face also has to hold over one atom a nm² of each of its foreign elements, even if only in whole ligands, so a solid may be favoured within a window too. Of several, the one that gains most for each of its atoms is named, though another may be more stable. Where the cycles swing, and no solid passes that test in all of them, one that passes it in over half of them is named. Wherever growth passed those tests as self-limited, up to five cycles were also run with the precursor's dose 100 times as long, and likewise with that of any co-reactant with Al or Zn. The precursor's part of a deposit is its metal, and that co-reactant's is all the rest. Unless that part was then under 4.5 atoms a nm², or under 7.5 times the usual growth, whole runs followed with the dose 10 and 100 times as long, and one that swings gives its mean. A rise from one length to the next is steep if each usual dose's length adds over 0.15 atoms a nm², and over a quarter of the usual growth. Growth doesn't count as self-limited where that part passes 45 atoms a nm² (80 for the precursor on a metal, with a co-reactant of Si or B, or with one of Al or Zn where the precursor alone deposits under 0.15) with or after a steep rise, even if it then levels off. Where the hundredfold dose gave under 45, but over 13.5 and over 22.5 times the usual growth, a dose 1,000 times as long was run too, which counts only if its own rise is steep. All those runs start from the clean face, which a longer dose can poison sooner, so a rise can be missed. The amounts are given up to 400 °C, and not for the further runs. All four functionals put every checked deposition from a halide, a carbonyl or RuO4 too far uphill, by about half of its enthalpy's mean size, so a lack of growth, or etching, may be false even where they agree.", "doubt": "As the precursor lands, a ligand already lets go of much of its hold on the metal, so its binding includes that, and its first barriers aren't those of the whole molecule. Whether a search finds such a form is partly chance, and can make similar precursors' binding differ by over 2 eV. The precursor's carbon has no sink in the model's main runs, so any that stays shuts the face, and limits the growth by assumption. A lack of deposition by the precursor alone, or a window's upper end, is therefore no sign that it's stable. In the other limit, if its carbon can also become graphite with no barrier, which may be too easy, the precursor alone still stops up to 650 °C in rev-vdW-DF2. Other residues, or fragments that don't reach bare C, can still shut the face, so that is no sign of stability either. At 125 °C in optB88-vdW, where no growth is given, Cu starts to deposit within 200 more cycles, though perhaps not as the pure film. A functional was run so long at one temperature at most, so growth may start late at others too. At 275 °C in rev-vdW-DF2; 300 °C in r²SCAN+rVV10; 275 °C in optB88-vdW; 200 °C in RPBE the cycles don't settle, but swing, and their mean is given. Such swings need the model's uniform layer, and may not be real. In rev-vdW-DF2 at 275 to 300 °C a dose converts or removes nearly all of the main solid in the one layer within reach, so with a deeper reach it might go on. Near or below the simulated amounts of Cu*, dmap* and O*, DFT's layers rebuild the face or react, so their saturation is unsure, and a real face may go on reacting.", "rev-vdW-DF2": {"outcomes": {"50 to 75 °C": "no growth of CuAl2, with solid Al2O3 favoured", "100 °C": "self-limited growth, off the film's composition, with solid C favoured", "125 to 150 °C": "self-limited growth, off the film's composition", "175 to 200 °C": "no growth of CuAl2, with solid C favoured", "225 °C": "no growth of CuAl2", "250 °C": "self-limited growth, off the film's composition", "275 to 300 °C": "self-limited growth, off the film's composition, with solid Al2O3 favoured; a dose converts or removes nearly all of the main solid within reach, so the amounts may depend on that assumed depth", "325 °C": "self-limited growth, off the film's composition, with solid Al2O3 favoured", "350 to 375 °C": "growth, off the film's composition, with solid Al2O3 favoured; the deposit rises steeply with a longer dose of Al(CH3)3, to several layers", "400 °C": "growth, with solid Al2O3 favoured; the deposit rises steeply with a longer dose of Al(CH3)3, to several layers", "425 to 450 °C": "growth, off the film's composition, with solid Al2O3 favoured; the deposit rises steeply with a longer dose of Al(CH3)3, to several layers", "475 to 550 °C": "the cycles deposit an excess of the co-reactant's metal, off the film's composition, with solid AlN favoured", "575 to 600 °C": "the cycles deposit an excess of the co-reactant's metal, off the film's composition, with solid AlN favoured; the co-reactant by itself, from the clean face, goes on depositing its own metal", "625 to 650 °C": "the cycles deposit an excess of the co-reactant's metal, off the film's composition, with solid Al2O3 favoured; the co-reactant by itself, from the clean face, goes on depositing its own metal"}, "°C": [100, 150, 200, 250, 300, 350, 400], "Cu in a cycle": [0.4, 0.17, 0.057, 0.37, 1.1, 1.2, 1.2], "Al in a cycle": [0, 0, 0, 0.018, 0.45, 0.67, 2.9], "Cu from the precursor alone, with no sink for its carbon": [0, 0.007, 0.014, 0, 0, 0, 0], "Cu from the precursor alone, if its residues can form solids, and its carbon graphite, with no barrier": [0, 0.007, 0.014, 0, 0, 0, 0], "atoms a nm² in a cycle with longer doses of Al(CH3)3": {"325 °C": {"times as long": [1, 10, 100], "Cu": [0.8, 0.25, 0.32], "Al": [0.37, 0.82, 9.6]}, "350 °C": {"times as long": [1, 10, 100, 1000], "Cu": [1.2, 1.2, 1.2, 1.2], "Al": [0.67, 2.8, 35, 360]}, "375 °C": {"times as long": [1, 10, 100], "Cu": [1.2, 1.2, 1.2], "Al": [1.3, 11, 120]}, "400 °C": {"times as long": [1, 10, 100], "Cu": [1.2, 1.2, 1.2], "Al": [2.9, 35, 360]}}, "still_changing_in_the_last_cycle": "75 to 100 and 575 °C", "earlier_cycles_that_did_grow_where_the_last_doesn't,_if_ten_or_more": {"175 °C": 11, "200 °C": 11, "225 °C": 16}, "where_the_layer_swings_from_cycle_to_cycle_so_that_the_last_ones'_mean_is_given": "275 and 600 °C", "C left in broken ligands by its first dose": [0, 5.3, 3.6, 0, 0, 0.0098, 0.013], "at_75_°C_where_the_cycles_give_no_growth": {"left_on_each_nm2": {"dmap*": 3.7, "Al(dmap)*": 2.5, "O*": 1.2, "Cu*": 0.63}}}, "r²SCAN+rVV10": {"outcomes": {"50 °C": "self-limited growth, off the film's composition", "75 to 100 °C": "self-limited growth, off the film's composition, with solid Al2O3 favoured", "125 to 175 °C": "self-limited growth, off the film's composition, with solid C favoured", "200 °C": "self-limited growth, off the film's composition", "225 to 250 °C": "self-limited growth, off the film's composition, with solid C favoured; a dose converts or removes nearly all of the main solid within reach, so the amounts may depend on that assumed depth", "275 °C": "self-limited growth, off the film's composition, with solid Al2O3 favoured; a dose converts or removes nearly all of the main solid within reach, so the amounts may depend on that assumed depth", "300 °C": "growth, off the film's composition, with solid Al2O3 favoured; the co-reactant by itself, from the clean face, goes on depositing its own metal", "325 to 375 °C": "the cycles deposit an excess of the co-reactant's metal, with solid Al2O3 favoured; the co-reactant by itself, from the clean face, goes on depositing its own metal", "400 to 550 °C": "the cycles deposit an excess of the co-reactant's metal, off the film's composition, with solid Al2O3 favoured; the co-reactant by itself, from the clean face, goes on depositing its own metal", "575 to 650 °C": "the cycles deposit an excess of the co-reactant's metal, off the film's composition, with solid AlN favoured; the co-reactant by itself, from the clean face, goes on depositing its own metal"}, "°C": [100, 150, 200, 250, 300, 350, 400], "Cu in a cycle": [2.0, 0.42, 0.92, 1.2, 0.18, 0.008, 0.65], "Al in a cycle": [0.093, 0, 0.12, 0.57, 0.66, 8.7, 68], "Cu from the precursor alone, with no sink for its carbon": [0, 0.0062, 0.023, 0, 0, 0, 0], "Cu from the precursor alone, if its residues can form solids, and its carbon graphite, with no barrier": [0, 0.0062, 0.023, 0, 0, 0, 0], "atoms from Al(CH3)3 alone, in one dose after a long exposure of the clean face": [0, 0, 0, 0.039, 0.73, 8.2, 65], "atoms a nm² in a cycle with longer doses of Al(CH3)3": {"275 °C": {"times as long": [1, 10, 100], "Cu": [1.2, 0.44, 0.11], "Al": [0.64, 1.6, 19]}}, "still_changing_in_the_last_cycle": "125 and 475 to 600 °C", "where_the_layer_swings_from_cycle_to_cycle_so_that_the_last_ones'_mean_is_given": "300 °C", "C left in broken ligands by its first dose": [0, 1.6, 5.6, 3.5, 0, 0, 0]}, "optB88-vdW": {"outcomes": {"50 to 75 °C": "no growth of CuAl2, with solid Al2O3 favoured", "100 °C": "no growth of CuAl2, with solid AlN favoured", "125 °C": "no growth of CuAl2, with solid C favoured", "150 °C": "self-limited growth, off the film's composition", "175 to 200 °C": "no growth of CuAl2, with solid C favoured", "225 °C": "no growth of CuAl2", "250 °C": "self-limited growth, off the film's composition, with solid Al2O3 favoured", "275 °C": "self-limited growth, off the film's composition, with solid Al2O3 favoured; a dose converts or removes nearly all of the main solid within reach, so the amounts may depend on that assumed depth", "300 to 350 °C": "self-limited growth, off the film's composition, with solid Al2O3 favoured", "375 °C": "no growth of CuAl2, with solid Al2O3 favoured; the co-reactant by itself, from the clean face, goes on depositing its own metal", "400 °C": "the cycles deposit an excess of the co-reactant's metal, with solid Al2O3 favoured; the co-reactant by itself, from the clean face, goes on depositing its own metal", "425 °C": "growth, off the film's composition, with solid AlN favoured; the co-reactant by itself, from the clean face, goes on depositing its own metal", "450 °C": "the cycles deposit an excess of the co-reactant's metal, with solid AlN favoured; the co-reactant by itself, from the clean face, goes on depositing its own metal", "475 to 650 °C": "the cycles deposit an excess of the co-reactant's metal, off the film's composition, with solid AlN favoured; the co-reactant by itself, from the clean face, goes on depositing its own metal"}, "°C": [100, 150, 200, 250, 300, 350, 400], "Cu in a cycle": [-0.012, 0.6, 0.02, 0.23, 0.75, 1.2, 0.023], "Al in a cycle": [-0.045, 0, 0, 0.0072, 0.3, 0.62, 2.8], "Cu from the precursor alone, with no sink for its carbon": [0, 0.025, 0.01, 0, 0, 0, 0], "Cu from the precursor alone, if its residues can form solids, and its carbon graphite, with no barrier": [0, 0.025, 0.01, 0, 0, 0, 0], "atoms from Al(CH3)3 alone, in one dose after a long exposure of the clean face": [0, 0, 0, 0, 0, 0.28, 2.8], "atoms a nm² in a cycle with longer doses of Al(CH3)3": {"325 °C": {"times as long": [1, 10, 100], "Cu": [0.82, 0.018, 0.27], "Al": [0.37, 0.73, 7.3]}, "350 °C": {"times as long": [1, 10, 100, 1000], "Cu": [1.2, 0.017, 0.16, 1.1], "Al": [0.62, 2.7, 27, 270]}}, "still_changing_in_the_last_cycle": "100 to 125 and 175 to 200 °C", "earlier_cycles_that_did_grow_where_the_last_doesn't,_if_ten_or_more": {"175 °C": 45, "200 °C": 14, "225 °C": 11}, "where_the_layer_swings_from_cycle_to_cycle_so_that_the_last_ones'_mean_is_given": "275 and 650 °C", "C left in broken ligands by its first dose": [0, 0, 3.3, 0, 0, 0.044, 0.02], "at_125_°C_where_the_cycles_give_no_growth": {"left_on_each_nm2": {"Cu*": 8.7, "O*": 4.7, "dmap*": 2.7, "Al(dmap)*": 2.5}, "Cu in a cycle, as the mean of the last 20 of 200 more": 1.1, "most_limiting_step": "None was confirmed. Making H2* → 2 H* ten times faster both ways raises the growth a few cycles later from 0.068 to 0.95, the most of 8 tried that pile up no residue, but that gain fades. Over the last 20 of 200 more cycles the mean growth is 0.96 with that haste, and 1.1 without. No other step was followed so long."}}, "RPBE": {"outcomes": {"50 to 275 °C": "no growth of CuAl2, with solid Al2O3 favoured", "300 to 375 °C": "no growth of CuAl2, with solid Al2O3 favoured; the co-reactant by itself, from the clean face, goes on depositing its own metal", "400 °C": "growth, off the film's composition, with solid Al2O3 favoured; the co-reactant by itself, from the clean face, goes on depositing its own metal", "425 to 525 °C": "no growth of CuAl2, with solid Al2O3 favoured; the co-reactant by itself, from the clean face, goes on depositing its own metal", "550 to 650 °C": "the cycles deposit an excess of the co-reactant's metal, with solid Al2O3 favoured; the co-reactant by itself, from the clean face, goes on depositing its own metal"}, "°C": [100, 150, 200, 250, 300, 350, 400], "Cu in a cycle": [0, 0.013, -0.018, 0.0078, 0.011, 0.029, 0.17], "Al in a cycle": [0, -0.0094, -0.059, -0.0063, 0.021, 0.056, 0.089], "Cu from the precursor alone, with no sink for its carbon": [0, 0, 0, 0, 0, 0, 0], "Cu from the precursor alone, if its residues can form solids, and its carbon graphite, with no barrier": [0, 0, 0, 0, 0, 0, 0], "atoms from Al(CH3)3 alone, in one dose after a long exposure of the clean face": [0, 0, 0, 0.011, 0.26, 1.5, 2.1], "still_changing_in_the_last_cycle": "125 to 175, 225 to 250, 375 to 400, 450 and 575 to 600 °C", "earlier_cycles_that_did_grow_where_the_last_doesn't,_if_ten_or_more": {"275 °C": 16}, "where_the_layer_swings_from_cycle_to_cycle_so_that_the_last_ones'_mean_is_given": "200 °C", "C left in broken ligands by its first dose": [0, 0, 0, 0, 0, 0, 0.0075], "at_375_°C_where_the_cycles_give_no_growth": {"left_on_each_nm2": {"O*": 11, "Cu*": 4.5}, "most_limiting_step": "None was confirmed. Making Cu(dmap)2* → Cu(dmap)* + dmap* ten times faster both ways raises the growth a few cycles later from 0.022 to 0.92, the most of 10 tried that pile up no residue, but that gain fades. Over the last 20 of 200 more cycles the mean growth is 0.024 with that haste, and 0.07 without. No other step was followed so long."}}, "rev-vdW-DF2, if every adsorbate crowds every other": {"50 to 125 °C": "no growth of CuAl2, with solid Al2O3 favoured", "150 to 200 °C": "no growth of CuAl2, with solid AlN favoured", "225 to 425 °C": "no growth of CuAl2, with solid Al2O3 favoured", "450 to 475 °C": "no growth of CuAl2, with solid Al2O3 favoured; the co-reactant by itself, from the clean face, goes on depositing its own metal", "500 to 650 °C": "no growth of CuAl2, with solid AlN favoured; the co-reactant by itself, from the clean face, goes on depositing its own metal"}}, "one_simulated_cycle": {"about": "Cycle 100 of rev-vdW-DF2's simulation at 300 °C, on each nm². Only the largest amounts are given.", "doses": [{"dose": "Cu(dmap)2", "gases_given_off_less_taken_up": {"Cu(dmap)2(g)": -1.1}, "left_after_its_purge": {"O*": 16, "Cu*": 6.1, "Al(dmap)*": 2.1}, "change_in_solids": {"Cu3Al(s)": 1.1, "Cu(s)": 1.0, "Cu9Al4(s)": -0.82}}, {"dose": "Al(CH3)3", "gases_given_off_less_taken_up": {"CH3(g)": 3.5, "Al(CH3)3(g)": -2.6, "Al(dmap)(CH3)2(g)": 2.1}, "left_after_its_purge": {"O*": 16, "Cu*": 2.0}, "change_in_solids": {"Cu3Al(s)": -1.1, "Cu(s)": -0.99, "Cu9Al4(s)": 0.91}}, {"dose": "H2", "gases_given_off_less_taken_up": {}, "left_after_its_purge": {"O*": 16, "Cu*": 2.0}, "change_in_solids": {}}]}, "simulated_window_up_to_400_°C": {"rev-vdW-DF2": "none", "r²SCAN+rVV10": "none", "optB88-vdW": "none", "RPBE": "none", "agreement": "No functional has one.", "rev-vdW-DF2, if every adsorbate crowds every other": "none", "self-limited growth, without the window's other conditions": {"rev-vdW-DF2": "100 to 150 and 250 to 325 °C", "r²SCAN+rVV10": "50 to 275 °C", "optB88-vdW": "150 and 250 to 350 °C", "RPBE": "none"}}}